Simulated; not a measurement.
{"material": "amorphous SiO₂/largely crystalline HfO₂ with an oxide layer of 50% Al and 50% Na", "family": "dipole layers between amorphous silica and largely crystalline hafnia", "design": {"dopant": "Na", "codopant": "Al", "share": 50}, "added_cations_1e14_per_cm2": {"Al": 3.63, "Na": 3.63}, "method": "Learned potentials made this structure. NEP89 quenched the two films, and PET-MAD relaxed them, and then, with every mass set to 25 u, melted the middle of the stack at 5000 K, held it at 3200 K for 4.5 ps, cooled it to 1400 K in 9 ps and then to 100 K, and relaxed it. r²SCAN at 500 eV (PAW, Γ point, dipole correction) then relaxed it for up to 12 steps, towards 0.12 eV/Å. Atoms tagged 0 stayed where the potentials put them, and those tagged 2 moved as one body. The undoped stacks' and crystalline oxides' values were calculated beforehand in the DFT code, with the same PAW files. A threshold shift is the vacuum step of a blank, which is the same stack with a layer of HfO₂, less this stack's.", "check_against_measurements": "This method missed its check: for six elements, differences between mean shifts were 0.32 V off, where 0.25 was allowed and predicting no change gives 0.44. That supports a large change's direction, and not its size. The other quantities are unchecked. Measured with Al alone, in other stacks: +40 mV for each 10¹⁴/cm² (Suarez-Segovia et al., IEEE Electron Device Letters), and +0.12 V for 0.56 nm of its oxide (Zheng et al., IEEE Transactions on Electron Devices, 2022). No measured shift was compared for Na.", "limits": "There is no silicon channel, gate metal or fixed charge, and the layer was put at the interface by hand. The potentials have no explicit long-range electrostatics. PET-MAD's energies favour large dipoles more than r²SCAN's do, so it probably exaggerates differences between layers. The slab's free faces can set its gap. The melt's height is fixed by an assumed volume for each oxide, which the added thickness mostly repeats.", "note": "This is one small glass. Its step scatters from glass to glass by 0.6 to 1.2 V, depending on the layer, so only the mean of many is a prediction. A state's shares are as the DFT code divides it among the atoms, and another division would give other shares.", "zero_of_the_shifts": "The blank only adds HfO₂ to HfO₂, which should shift nothing, yet its vacuum step lies 0.26 ± 0.05 V from that of the stack with no layer, for an unknown cause. So the zero of these shifts is unsure by about that much, and those from the blank were mostly more negative than the measured ones.", "threshold_shift_of_all_cells_V": {"mean": -0.811, "standard_error": 0.077, "cells": 125, "mean_from_the_stack_with_no_layer": -0.545}, "r2SCAN": {"vacuum_step_hafnia_less_silica_eV": 0.339, "slab_gap_eV": 3.914, "highest_filled_state_shares": {"O": 0.95, "Si": 0.0, "Hf": 0.05, "Al": 0.0, "Na": 0.0}, "lowest_empty_state_shares": {"O": 0.68, "Si": 0.26, "Hf": 0.02, "Al": 0.01, "Na": 0.04}, "threshold_shift_V": -0.886, "largest_force_left_eV_per_angstrom": 0.081, "dopants": {"Al": {"effective_coordination_number": 4.4, "oxygen_bond_angstrom": 1.788, "share_of_its_oxygens_on_Si": 0.39, "share_of_its_oxygens_on_Hf": 0.61}, "Na": {"effective_coordination_number": 3.71, "oxygen_bond_angstrom": 2.352, "share_of_its_oxygens_on_Si": 0.8, "share_of_its_oxygens_on_Hf": 0.27}}, "Si_O_Si_bridges": 39, "oxygens_on_one_Si": 17, "O_O_bonds": 0}, "structure_from_the_learned_potentials": {"cell_angstrom": [10.5, 10.5, 28.0], "elements": "O O Si Si O O O O O Si O O O Si Si Si O O Si O Si O O Si O Si O Si O O O O O O O Si Si O Si O Si Si Si O O O Si Si O Si O O O O Si O O Si O O O O O O Si O O O O O Si O Hf O O O O Hf Hf Hf O O O O O Hf O Hf O Hf O O O O Hf Hf O O Hf O O O Hf Hf Hf O O O O Hf O O Hf O O Hf Hf O O O O O O O O Hf O Hf O O O O Hf O O O Hf Hf O Hf O O Hf O Al Na Al Al O O O O Al Na O Na O O Na O", "tags": "0101110001010011111010110011101101100000001000010100000110111011010100112212122211112121211122221212111212221122211211221221111211121221222112121111111111111111", "positions_angstrom": [[4.548, 9.423, 6.266], [10.077, 3.654, 9.316], [1.286, 8.733, 8.875], [0.758, 2.524, 9.737], [0.426, 3.219, 16.169], [3.058, 0.9, 10.586], [8.358, 1.677, 8.436], [8.595, 7.397, 7.73], [8.01, 4.345, 7.541], [4.442, 6.308, 10.354], [7.079, 8.586, 5.777], [0.529, 1.504, 10.953], [4.397, 6.359, 8.653], [4.321, 5.8, 7.157], [5.873, 8.189, 12.449], [5.288, 10.434, 14.428], [8.864, 8.776, 9.88], [5.648, 5.298, 10.869], [8.989, 4.565, 10.491], [0.946, 1.65, 8.418], [9.347, 7.42, 9.166], [2.76, 8.645, 8.188], [6.189, 1.243, 9.794], [1.456, 4.179, 15.396], [8.089, 6.135, 5.55], [7.242, 4.876, 6.197], [6.392, 7.039, 13.451], [3.464, 2.33, 9.865], [6.864, 10.256, 14.747], [6.336, 0.711, 5.294], [3.004, 6.043, 10.917], [9.133, 3.01, 14.131], [6.229, 2.314, 7.334], [7.046, 8.996, 11.698], [9.378, 6.752, 18.461], [0.662, 1.818, 6.808], [0.393, 9.435, 6.2], [3.767, 2.085, 8.268], [6.037, 2.273, 5.736], [2.039, 2.406, 6.232], [8.977, 3.139, 8.005], [6.831, 1.205, 8.334], [1.637, 0.304, 11.223], [0.237, 0.528, 5.902], [6.647, 10.227, 7.713], [4.456, 2.57, 5.595], [3.451, 2.866, 6.851], [8.509, 9.571, 11.3], [1.895, 8.942, 5.759], [9.74, 4.378, 13.584], [9.952, 2.892, 6.723], [6.951, 3.549, 5.225], [3.434, 4.455, 7.133], [9.718, 8.455, 5.607], [8.378, 7.651, 6.142], [2.982, 3.77, 15.237], [2.127, 3.308, 9.996], [3.227, 8.516, 6.614], [8.379, 0.67, 11.2], [9.125, 5.655, 14.4], [1.592, 10.347, 12.74], [3.613, 6.975, 6.286], [7.859, 3.527, 10.119], [4.944, 7.752, 11.105], [6.135, 9.835, 6.216], [8.9, 6.055, 9.95], [0.512, 7.299, 9.052], [9.672, 9.136, 12.267], [0.296, 9.447, 7.814], [5.799, 5.492, 6.59], [5.416, 3.965, 11.796], [1.431, 9.466, 10.297], [1.444, 0.124, 21.246], [5.279, 8.878, 20.767], [6.668, 7.216, 19.129], [0.076, 0.128, 22.719], [8.973, 9.19, 17.943], [9.281, 1.874, 22.346], [1.444, 7.124, 21.245], [9.281, 8.872, 22.349], [4.239, 10.119, 15.646], [0.978, 0.078, 19.01], [4.751, 2.357, 16.806], [1.471, 7.098, 19.181], [5.324, 7.127, 22.725], [5.222, 5.998, 17.943], [8.136, 0.124, 22.774], [1.802, 5.357, 18.281], [2.556, 1.874, 20.962], [8.394, 5.057, 18.845], [6.663, 3.723, 19.084], [4.178, 7.654, 18.056], [0.077, 7.127, 22.719], [8.136, 3.625, 22.773], [4.028, 8.873, 22.35], [6.693, 7.124, 21.251], [5.184, 6.103, 15.948], [0.029, 5.38, 20.761], [0.277, 8.728, 18.615], [7.804, 1.874, 20.962], [6.718, 0.177, 19.205], [9.801, 9.442, 14.999], [4.939, 3.292, 14.925], [1.444, 3.624, 21.245], [5.366, 9.141, 18.653], [8.135, 7.123, 22.775], [5.324, 0.126, 22.723], [7.805, 5.375, 20.962], [9.668, 4.483, 11.929], [5.97, 1.867, 18.415], [7.807, 8.874, 20.963], [5.325, 3.626, 22.725], [4.028, 5.374, 22.351], [0.986, 8.24, 16.828], [1.285, 3.58, 18.994], [4.029, 1.873, 22.352], [7.032, 6.08, 15.139], [7.3, 5.74, 17.304], [0.03, 8.879, 20.762], [5.278, 5.379, 20.767], [2.085, 1.303, 16.865], [0.076, 3.626, 22.717], [2.884, 3.625, 22.773], [0.864, 4.452, 13.869], [1.285, 5.62, 16.26], [8.693, 2.821, 16.1], [9.64, 1.099, 16.679], [6.693, 0.123, 21.251], [6.87, 3.992, 15.292], [6.646, 8.9, 17.159], [4.377, 0.349, 18.317], [2.884, 0.124, 22.773], [10.388, 7.377, 15.464], [0.029, 1.879, 20.76], [2.557, 8.875, 20.959], [9.204, 3.588, 17.917], [9.28, 5.374, 22.347], [6.692, 3.625, 21.251], [5.278, 1.88, 20.767], [0.634, 1.841, 17.938], [4.943, 9.322, 13.216], [2.883, 7.124, 22.772], [8.219, 10.078, 16.21], [2.556, 5.375, 20.96], [7.319, 2.007, 10.973], [2.469, 4.437, 12.277], [3.717, 0.882, 16.772], [0.282, 9.41, 13.532], [7.262, 1.537, 16.873], [1.025, 7.835, 13.933], [6.626, 2.997, 12.212], [3.637, 4.882, 18.158], [7.93, 7.67, 17.753], [4.963, 9.809, 10.053], [8.341, 7.558, 15.915], [2.32, 7.764, 12.08], [4.974, 1.507, 14.087], [4.622, 4.301, 13.151], [3.253, 8.012, 15.921], [4.487, 3.081, 10.772]]}, "structure_after_r2SCAN": {"cell_angstrom": [10.5, 10.5, 28.0], "elements": "O O Si Si O O O O O Si O O O Si Si Si O O Si O Si O O Si O Si O Si O O O O O O O Si Si O Si O Si Si Si O O O Si Si O Si O O O O Si O O Si O O O O O O Si O O O O O Si O Hf O O O O Hf Hf Hf O O O O O Hf O Hf O Hf O O O O Hf Hf O O Hf O O O Hf Hf Hf O O O O Hf O O Hf O O Hf Hf O O O O O O O O Hf O Hf O O O O Hf O O O Hf Hf O Hf O O Hf O Al Na Al Al O O O O Al Na O Na O O Na O", "tags": "0101110001010011111010110011101101100000001000010100000110111011010100112212122211112121211122221212111212221122211211221221111211121221222112121111111111111111", "positions_angstrom": [[4.548, 9.423, 6.266], [10.095, 3.669, 9.265], [1.286, 8.733, 8.875], [0.764, 2.541, 9.727], [0.292, 3.094, 16.027], [3.042, 0.943, 10.606], [8.358, 1.677, 8.436], [8.595, 7.397, 7.73], [8.01, 4.345, 7.541], [4.478, 6.34, 10.333], [7.079, 8.586, 5.777], [0.519, 1.529, 10.947], [4.397, 6.359, 8.653], [4.321, 5.8, 7.157], [5.905, 8.153, 12.419], [5.195, 10.439, 14.257], [8.825, 8.782, 9.834], [5.67, 5.302, 10.824], [8.987, 4.556, 10.414], [0.946, 1.65, 8.418], [9.35, 7.426, 9.159], [2.76, 8.645, 8.188], [6.182, 1.27, 9.789], [1.354, 4.044, 15.29], [8.089, 6.135, 5.55], [7.242, 4.876, 6.197], [6.252, 6.99, 13.465], [3.455, 2.354, 9.859], [6.753, 10.165, 14.591], [6.336, 0.711, 5.294], [3.052, 6.13, 10.949], [9.142, 2.79, 13.938], [6.229, 2.314, 7.334], [7.176, 8.915, 11.806], [9.274, 6.588, 18.286], [0.662, 1.818, 6.808], [0.393, 9.435, 6.2], [3.767, 2.085, 8.268], [6.037, 2.273, 5.736], [2.039, 2.406, 6.232], [8.977, 3.139, 8.005], [6.831, 1.205, 8.334], [1.62, 0.323, 11.225], [0.237, 0.528, 5.902], [6.647, 10.227, 7.713], [4.456, 2.57, 5.595], [3.451, 2.866, 6.851], [8.549, 9.569, 11.267], [1.895, 8.942, 5.759], [9.692, 4.196, 13.452], [9.952, 2.892, 6.723], [6.951, 3.549, 5.225], [3.434, 4.455, 7.133], [9.718, 8.455, 5.607], [8.378, 7.651, 6.142], [2.865, 3.609, 15.101], [2.125, 3.339, 9.967], [3.227, 8.516, 6.614], [8.344, 0.655, 11.163], [8.993, 5.46, 14.214], [1.636, 10.352, 12.74], [3.613, 6.975, 6.286], [7.866, 3.52, 10.01], [5.061, 7.764, 11.016], [6.135, 9.835, 6.216], [8.901, 6.061, 9.935], [0.512, 7.299, 9.052], [9.82, 9.189, 12.107], [0.296, 9.447, 7.814], [5.799, 5.492, 6.59], [5.428, 3.985, 11.764], [1.442, 9.509, 10.267], [1.254, -0.07, 21.035], [5.089, 8.685, 20.556], [6.535, 7.016, 18.935], [-0.114, -0.066, 22.508], [8.815, 9.01, 17.776], [9.092, 1.68, 22.135], [1.254, 6.93, 21.034], [9.092, 8.679, 22.138], [4.091, 10.05, 15.398], [0.834, -0.114, 18.83], [4.651, 2.213, 16.676], [1.346, 6.935, 18.979], [5.134, 6.933, 22.514], [5.138, 5.655, 17.828], [7.946, -0.07, 22.563], [1.722, 5.164, 18.172], [2.366, 1.68, 20.751], [8.316, 4.894, 18.696], [6.487, 3.593, 18.854], [4.121, 7.339, 17.774], [-0.113, 6.933, 22.508], [7.946, 3.431, 22.562], [3.839, 8.679, 22.139], [6.503, 6.931, 21.04], [5.097, 5.443, 15.796], [-0.161, 5.186, 20.55], [0.118, 8.542, 18.437], [7.614, 1.681, 20.751], [6.56, -0.066, 18.996], [9.699, 9.278, 14.829], [4.867, 3.316, 14.908], [1.254, 3.431, 21.034], [5.23, 8.897, 18.423], [7.946, 6.93, 22.564], [5.135, -0.068, 22.512], [7.615, 5.182, 20.75], [9.69, 4.374, 11.815], [5.866, 1.656, 18.238], [7.617, 8.68, 20.752], [5.135, 3.432, 22.514], [3.838, 5.18, 22.14], [0.87, 8.116, 16.652], [1.114, 3.405, 18.829], [3.839, 1.679, 22.14], [7.009, 5.853, 15.021], [7.227, 5.609, 17.127], [-0.16, 8.685, 20.551], [5.088, 5.185, 20.556], [1.964, 1.189, 16.734], [-0.114, 3.432, 22.506], [2.694, 3.431, 22.562], [0.792, 4.376, 13.771], [1.206, 5.478, 16.156], [8.618, 2.638, 15.916], [9.556, 0.904, 16.501], [6.504, -0.07, 21.04], [6.936, 3.764, 15.161], [6.518, 8.666, 16.923], [4.258, 0.108, 18.068], [2.694, -0.07, 22.562], [10.328, 7.248, 15.283], [-0.161, 1.685, 20.549], [2.368, 8.681, 20.748], [9.055, 3.397, 17.762], [9.09, 5.18, 22.136], [6.503, 3.431, 21.04], [5.088, 1.686, 20.556], [0.49, 1.653, 17.806], [4.892, 9.351, 12.988], [2.693, 6.93, 22.561], [8.105, 9.922, 16.056], [2.366, 5.181, 20.749], [7.342, 2.031, 10.939], [2.491, 4.527, 12.312], [3.586, 0.764, 16.585], [0.32, 9.357, 13.47], [7.177, 1.335, 16.73], [1.058, 7.774, 13.832], [6.678, 3.062, 12.147], [3.525, 4.601, 18.065], [7.809, 7.478, 17.56], [4.969, 10.025, 10.523], [8.296, 7.357, 15.744], [2.615, 7.918, 12.193], [4.936, 1.516, 13.949], [4.642, 4.323, 13.114], [3.065, 7.918, 15.802], [4.494, 3.095, 10.754]]}, "run_times": ["melt and quench of 2 cells with the learned potential PET-MAD, 64 runs (160 atoms): 2,497 to 6,176 s each on 4 vCPUs (AMD EPYC, Intel Xeon).", "r²SCAN relaxation, 125 runs (160 atoms): 102 to 936 s each on 16 vCPUs (AMD EPYC, Intel Xeon).", "HSE06 single point, 4 runs (160 atoms): 386 to 855 s each on 16 vCPUs (AMD EPYC, Intel Xeon)."]}